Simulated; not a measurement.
{"formula": "FeNiPd14", "space_group": "Amm2", "property": "plasma frequency and Fermi velocity", "method": {"name": "r²SCAN", "program": "The DFT code and BoltzTraP2 26.3.1", "known_error": "In our tests on 28 metals, its plasma frequencies missed the measured ones by 13% in the median and were mostly too high, most of all in the magnets Fe and FeSn, at 1.7 and 2.6 times the measured."}, "notes": ["The sums over the Fermi surface are at 300 K, without spin–orbit coupling. The plasma frequency is Drude's, unscreened. All electrons are taken to have one mean free path λ, which isn't calculated. Correlations that make electrons heavier are left out.", "These are the figures of the magnetic order that is given, and can change much with that order.", "The remaining notes are on the crystal's structure and ground state.", "r²SCAN puts the magnetic metals Cr, Fe and Co too low in energy beside many of their compounds, so one that has been made can seem unstable, most of all where that element is among its competing phases.", "r²SCAN can give a metal moments that are too large, or that the real one lacks, and can choose the wrong order."], "caution": "Some of these results are doubtful; see the notes after them.", "structure": {"cell": {"a": 8.954, "b": 5.516, "c": 9.485}, "sites": [["Fe", "2a", 0, 0, 0], ["Ni", "2a", 0, 0, 0.4889], ["Pd", "2b", 0.5, 0, 0.3392], ["Pd", "2b", 0.5, 0, 0.8385], ["Pd", "4c", 0.2474, 0, 0.168], ["Pd", "4c", 0.2485, 0, 0.668], ["Pd", "4d", 0, 0.2492, 0.7412], ["Pd", "4e", 0.5, 0.2498, 0.0874], ["Pd", "8f", 0.2363, 0.2496, 0.9215]], "relaxed_in": "r²SCAN", "starting_structure": "a calculated one from the Alexandria database"}, "values": {"plasma_frequency_eV": 4.59, "rms_fermi_velocity_1e5_m_per_s": 3.46, "resistivity_times_mean_free_path_1e-16_ohm_m2": 10.7, "lowest_plasma_frequency_eV": 3.76, "highest_plasma_frequency_eV": 5.26, "resistivity_times_mean_free_path_along_best_axis_1e-16_ohm_m2": 8.24, "resistivity_times_mean_free_path_along_worst_axis_1e-16_ohm_m2": 14.0, "spin_polarisation_of_current_percent": 33}, "ground_state": {"method": "r²SCAN", "program": "dft", "energy_above_hull_meV_per_atom": 34, "magnetic_order": "ferromagnetic"}, "notes_on_the_results": {"notes": ["The plasma frequency is 5.26 eV along b, 4.64 along c and 3.76 along a, with a root mean square of 4.59.", "The resistivity times λ is 8.24 × 10⁻¹⁶ Ω m² along b, 11.2 along c and 14.0 along a, with a harmonic mean of 10.7.", "The mean plasma frequency is 3.75 eV for the majority spin and 2.66 eV for the minority spin, which add in squares. In these sums the two spins have 0.13 and 0.85 states per eV and atom, with root-mean-square velocities of 7.66 and 2.15 × 10⁵ m/s. With one relaxation time, the current's spin polarisation is 33%, in favour of the majority spin.", "A check of the slopes at some points suggests that the interpolation makes the plasma frequency about 5% too low."]}, "run_times": {"this_property": ["r²SCAN single point with band energies, 125 runs (16 atoms, 1,008 k-points, spin-polarised): from 1.7 min (bands at 70 k-points) to 8.1 min (bands at 245 k-points) on 16 vCPUs, summing to 5.7 h.", "BoltzTraP2, band interpolation and Boltzmann transport, 5 runs (16 atoms): from 23 s (39 bands, 70 irreducible k-points) to 83 s (41 bands, 2,712 irreducible k-points) on 4 vCPUs (AMD EPYC), summing to 3.5 min.", "BoltzTraP2, band interpolation and Boltzmann transport, 2 runs (16 atoms, 41 bands): 4.2 min (7,568 irreducible k-points) and 18 min (15,242 irreducible k-points) on 32 vCPUs.", "Together these used 104 vCPU-hours."]}}